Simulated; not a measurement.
{"formula": "FeAs4", "space_group": "C2/m", "property": "band gap", "method": {"name": "HSE06, without phonons or spin–orbit coupling, but for the values that name the coupling", "program": "dft", "known_error": "In our tests on eight compounds of Cr, Fe, Co or Ni without moments, HSE06's gap was always wider than the measured one, by 0.5 to 2.3 eV, about as much as it lay above plain r²SCAN's."}, "notes": ["If this gap lies between the filled and the empty d levels of Fe, HSE06 may overstate it, since in pyrite it sets such levels over 1 eV farther apart than GW does (Zhang and Jiang, 2021, Front. Chem. 9, 747972).", "The change that spin–orbit coupling makes to the gap is from HSE06 made self-consistent with it.", "Coordinates of k are in the reciprocal axes of the conventional cell.", "The remaining notes are on the crystal's structure and ground state.", "r²SCAN puts the magnetic metals Cr, Fe and Co too low in energy beside many of their compounds, so one that has been made can seem unstable, most of all where that element is among its competing phases."], "values": {"band_gap_eV": 0.68, "gap_type": "indirect", "valence_top_at": "zone-boundary point k = (1, 0, 0)", "conduction_bottom_at": "zone-boundary point k = (0, 0, 0.5)", "least_direct_gap_eV": 0.84, "least_direct_gap_at": "zone-boundary point k = (0, 0, 0.5)", "band_gap_with_spin_orbit_eV": 0.65, "least_direct_gap_with_spin_orbit_eV": 0.81}, "structure": {"cell": {"a": 10.292, "b": 3.753, "c": 4.955, "beta": 108.92}, "sites": [["Fe", "2a", 0, 0, 0], ["As", "4i", 0.2209, 0, 0.323], ["As", "4i", 0.4419, 0, 0.2364]], "relaxed_in": "r²SCAN", "starting_structure": "a calculated one, made by putting other elements into a structure from the Materials Project or the Crystallography Open Database and relaxing it with the learned potential PET-OMat"}, "ground_state": {"method": "r²SCAN", "program": "dft", "energy_above_hull_meV_per_atom": 12, "band_gap_eV": 0.22, "magnetic_order": "none"}, "run_times": {"this_property": ["HSE06 single point with band energies, 2 runs (5 atoms, 243 k-points): 21 s (bands at 5 k-points) and 24 s (bands at 9 k-points) on 16 vCPUs (AMD EPYC).", "r²SCAN+SOC single point with band energies (5 atoms, 135 k-points, with a search for the band edges over many further k-points): 10 s on 16 vCPUs (AMD EPYC).", "HSE06+SOC single point with band energies, 2 runs (5 atoms, 243 k-points): 2.8 min (bands at 3 k-points) and 3.7 min (bands at 5 k-points) on 16 vCPUs (AMD EPYC).", "Together these used 2.0 vCPU-hours."]}}